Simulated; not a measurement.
{"formula": "Ca2MnAlS5", "space_group": "Cmc2_1", "property": "magnetic ground state among collinear orders", "method": {"name": "r²SCAN", "program": "dft", "known_error": "On insulators without a U in our tests, it told rightly whether a magnet has a net moment or is an antiferromagnet in 124 of 135, missed measured ordered moments by 0.4 μB on average, and gave an order to 9 of 22 that really have none. Its competing phases and elements may have used any of our builds. Put on one zero, their energies agreed within 0.13 meV per atom in nine of ten, but about one magnetic run in fifty ended in another state."}, "notes": ["The moments are spins alone, and a site's is that within a sphere whose radius is about 0.4 of its atom's shortest bond.", "A label such as S4 counts that element's sites, in the structure's order."], "caution": "Some of these results are doubtful; see the notes after them.", "values": {"magnetic_order": "antiferromagnetic", "kind_of_order_is_decided_in_this_method": true, "net_moment_μB_per_formula_unit": 0.0, "site_moments_μB": {"Mn": [3.72, -3.72], "S4": [0.06, -0.06]}, "list_of_orders": [{"order": "parallel spins", "energy_meV_per_magnetic_atom": 0}, {"order": "the ground state's order (spins opposed in all of the Mn–Mn pairs at 3.71 Å, half at 6.37 Å and half at 8.53 Å)", "energy_meV_per_magnetic_atom": 9.4}, {"order": "spins opposed in none of the Mn–Mn pairs at 3.71 Å, none at 6.37 Å and half at 8.53 Å", "energy_meV_per_magnetic_atom": 12.2}, {"order": "spins opposed in none of the Mn–Mn pairs at 3.71 Å, half at 6.37 Å and none at 8.53 Å", "energy_meV_per_magnetic_atom": 17.5}]}, "structure": {"cell": {"a": 3.684, "b": 17.119, "c": 11.858}, "sites": [["Ca", "4a", 0, 0.1007, 0], ["Ca", "4a", 0, 0.1214, 0.3436], ["Mn", "4a", 0, 0.2263, 0.6122], ["Al", "4a", 0, 0.4294, 0.2044], ["S", "4a", 0, 0.055, 0.5959], ["S", "4a", 0, 0.2718, 0.9777], ["S", "4a", 0, 0.2989, 0.2413], ["S", "4a", 0, 0.3655, 0.6635], ["S", "4a", 0, 0.4883, 0.3698]], "relaxed_in": "r²SCAN", "starting_structure": "a calculated one from the Alexandria database"}, "ground_state": {"method": "r²SCAN", "program": "dft", "energy_above_hull_meV_per_atom": 69}, "notes_on_the_results": {"notes": ["By their coarse meshes of k-points, the list's energies can be several meV off.", "Spins are opposed in all of the Mn–Mn pairs at 3.68 Å. The spins form (110) layers 1.6 to 2.0 Å apart, two up and two down.", "This is the lowest state found from ten collinear starts. The list's distances and energies, per Mn, are from rougher runs with fewer k-points, on the structure relaxed from parallel spins. With the two compared states relaxed and with the full k-points, this state lies 7.7 meV per Mn below parallel spins. The list leaves out further states, from +27 up.", "This order ends lower than in the list, after a relaxation that strains the crystal by up to 2.8% and shifts atoms by up to 0.14 Å.", "Calculated moments can open a gap as narrow as this crystal's in one that is really a metal, as r²SCAN's do in TaSe₂, though a real gap may also be wider."]}}